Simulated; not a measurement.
{"formula": "C7H7N3O2S", "space_group": "P-1", "property": "effective masses", "method": {"name": "r²SCAN+rVV10 without spin–orbit coupling or phonons, as the bare bands' conductivity masses, averaged over each edge's carriers at 300 K", "program": "The DFT code and BoltzTraP2 26.3.1"}, "notes": ["A carrier's mass is the harmonic mean over directions.", "The distance to the next band is the least at one k-point, among the states within 0.1 eV of the edge.", "A density-of-states mass gives the effective density of states at 300 K, and can lie under the conductivity mass where a band isn't parabolic.", "Coordinates of k are in the reciprocal axes of the conventional cell."], "caution": "The crystal's structure or ground state is in some doubt; see the notes after the results.", "structure": {"cell": {"a": 7.244, "b": 8.528, "c": 7.662, "alpha": 72.07, "beta": 71.05, "gamma": 68.16}, "sites": [["C", "2i", 0.1801, 0.233, 0.2247], ["C", "2i", 0.2157, 0.261, 0.0281], ["C", "2i", 0.1925, 0.3517, 0.3052], ["C", "2i", 0.2549, 0.4142, 0.9127], ["C", "2i", 0.236, 0.501, 0.1883], ["C", "2i", 0.2644, 0.5344, -0.007], ["C", "2i", 0.2925, 0.095, 0.7846], ["H", "2i", 0.0981, 0.0706, 0.0435], ["H", "2i", 0.146, 0.1163, 0.3138], ["H", "2i", 0.1708, 0.3285, 0.4563], ["H", "2i", 0.2726, 0.4413, 0.7615], ["H", "2i", 0.2912, 0.6546, 0.9068], ["H", "2i", 0.4678, 0.8905, 0.4426], ["H", "2i", 0.5306, 0.1903, 0.7395], ["O", "2i", 0.2525, 0.5861, 0.4396], ["O", "2i", 0.2898, 0.7568, 0.1635], ["N", "2i", 0.1971, 0.1376, 0.9562], ["N", "2i", 0.2592, 0.6218, 0.2697], ["N", "2i", 0.4549, 0.1466, 0.6825], ["S", "2i", 0.2014, 0.9784, 0.7081]], "relaxed_in": "r²SCAN+rVV10", "starting_structure": "a measured one from the Crystallography Open Database"}, "values": {"electron_mass_mₑ": 4.9, "electron_masses_by_direction_mₑ": {"at 26° from the normal to the ab plane": 3.9, "at 6° from a": 4.0, "at 13° from the normal to the ac plane": 9.2}, "electron_density_of_states_mass_mₑ": 4.7, "effective_density_of_conduction_states_at_300_K_per_cm3": 2.6e+20, "conduction_bottom_at": "zone-boundary point k = (0, 0, 0.5)", "distance_to_the_next_conduction_band_eV": 0.25, "hole_mass_mₑ": 8.6, "hole_masses_by_direction_mₑ": {"at 12° from a": 5.2, "at 20° from [1−10]": 9.3, "at 11° from the normal to the ab plane": 20}, "hole_density_of_states_mass_mₑ": 6.9, "effective_density_of_valence_states_at_300_K_per_cm3": 4.5e+20, "valence_top_at": "Γ", "distance_to_the_next_valence_band_eV": 0.01}, "ground_state": {"method": "r²SCAN+rVV10", "program": "dft", "energy_above_hull_meV_per_atom": 325, "magnetic_order": "none"}, "notes_on_the_results": {"notes": ["The remaining notes are on the crystal's structure and ground state.", "Its volume ends 9% smaller and its cell's a ends 11% shorter than in the measured structure from which it began. The calculation leaves out thermal and zero-point expansion.", "In our tests on crystals of molecules, so narrow a gap in r²SCAN+rVV10 was typically 25 to 40% narrower than HSE06's, which may itself be too narrow."], "on_the_method": {"known_error": "We have no test on crystals of molecules or on bands as narrow as its electrons' and holes', whose masses depend strongly on the functional, and whose real carriers often hop as small polarons."}}, "run_times": {"this_property": ["r²SCAN+rVV10 single point with band energies, 5 runs (40 atoms, 36 k-points): from 15 s (bands at 76 k-points) to 24 s (bands at 320 k-points) on 16 vCPUs (AMD EPYC), summing to 1.8 min.", "BoltzTraP2, band interpolation and Boltzmann transport (40 atoms, 6 bands, 459 irreducible k-points): 5 s on 4 vCPUs (AMD EPYC).", "Together these used 29 vCPU-minutes."]}}